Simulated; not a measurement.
{"formula": "Ta5Mo2", "space_group": "C2/m", "property": "orbital make-up of the electronic states", "method": {"name": "r²SCAN, with Löwdin's projections of the states", "program": "our DFT code", "known_error": "In our tests on 61 crystals, our DFT code and VASP agreed within 0.05 eV on a centre and 1 point on a share nine times in ten, but another choice of orbitals often changes a share by 10 to 60% of itself, and typically moves a centre by 0.1 eV, or by 0.3 for an early metal's d and 0.7 for a metal's p."}, "notes": ["Our DFT code projects the states on free atoms' orbitals, made orthogonal by Löwdin's method, and our own script averages over energy, so counts and shares are approximate.", "A shell's centre is the mean energy of the middle 80% of its filled states, over all its element's atoms, and its marks are the means around their 10% and 90% points. Its count includes its share of the bonds, so a formally empty shell has one too.", "Energies are from the Fermi level, and states are counted down to −17 eV. A shell may have gaps between its marks, so its centre is a mean and needn't be a level. Weight in a distant band can pull a mark far out, and the centre too.", "Densities of states are of both spins, and are converged to about 5%, except beside narrow peaks and in dips. Those at the Fermi level are averaged over about 0.1 eV, so beside a steep edge they take in its tail.", "The rest of the states lies in shells that aren't named, such as most elements' outer s, or in no orbital, as between the atoms. Most metals' empty p shells aren't projected on, so their neighbours' counts and shares take in part of that weight.", "These states are calculated without spin–orbit coupling, which would split Ta 5d."], "caution": "The crystal's structure or ground state is in some doubt; see the notes after the results.", "structure": {"cell": {"a": 10.283, "b": 3.24, "c": 7.346, "beta": 98.94}, "sites": [["Ta", "2a", 0, 0, 0], ["Ta", "4i", 0.1419, 0, 0.4173], ["Ta", "4i", 0.4188, 0, 0.2862], ["Mo", "4i", 0.2866, 0, 0.8619]], "relaxed_in": "r²SCAN", "starting_structure": "a calculated one from the Alexandria database"}, "values": {"filled_shells": {"Ta 5d": {"electrons_per_atom": 4.0, "centre_eV": -1.93, "lower_mark_eV": -4.0, "upper_mark_eV": -0.4}, "Mo 4d": {"electrons_per_atom": 5.3, "centre_eV": -2.08, "lower_mark_eV": -3.9, "upper_mark_eV": -0.6}}, "states_at_the_fermi_level_per_eV_per_atom": 0.87, "mean_states_per_eV_per_atom_in_ranges_from_the_fermi_level": {"−1.5 to 0 eV": 1.25, "−0.3 to 0 eV": 1.04, "0 to 0.3 eV": 0.79, "0 to 1.5 eV": 0.5}, "shares_at_the_fermi_level_percent": {"Ta 5d": 67, "Mo 4d": 17, "the rest": 16}, "states_at_the_fermi_level_per_eV_per_atom_of_its_element": {"Ta 5d": 0.82, "Mo 4d": 0.5}}, "ground_state": {"method": "r²SCAN", "program": "our DFT code", "energy_above_hull_meV_per_atom": 42, "magnetic_order": "none"}, "notes_on_the_results": {"notes": ["Within 1.5 eV of the Fermi level the density of states, per eV and atom and averaged over about 0.1 eV, is highest (1.48) at −0.75 eV. It stays above half of that from −2.23 to +0.23 eV, which reaches beyond those 1.5 eV. Within 1.5 eV of the Fermi level it is lowest (0.35) at +1.30 eV.", "The remaining notes are on the crystal's structure and ground state.", "The crystal lies 42 meV per atom above another structure of this formula, one from Alexandria in space group C2/m too but with its atoms arranged differently."]}, "run_times": {"this_property": ["Our DFT code, r²SCAN single point with density of states (7 atoms, 720 k-points, 3,969-point k-mesh for the density of states): 58 s on 16 vCPUs (Intel Xeon)."]}}